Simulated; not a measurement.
{"formula": "LaGa2Bi", "space_group": "P4/mmm", "property": "optical response and colour of a metal", "method": {"name": "r²SCAN+rVV10", "program": "dft", "known_error": "In our tests on 21 metals, its reflectance near 633 nm missed the measured one by 4 percentage points in the median, but by 19 to 28 in copper, TiN and AuAl₂, and in an earlier test by 38 in VN."}, "notes": ["The spectrum is that of independent particles, without local fields or spin–orbit coupling. The free electrons' damping isn't calculated, but taken as 0.1 eV. The transitions between bands are smeared by 0.1 eV, and their lifetimes, which would smooth peaks and dips, are left out.", "A reflectance is a flat surface's at normal incidence, and the colour is that of its mirror reflection in daylight. They and ε are means over polarisations. The film is free-standing and has that mean ε, and the sunlight is AM1.5G. The sphere is far smaller than the wavelength, and a value for a range is a mean over photon energy.", "r²SCAN+rVV10 misplaces the f levels of La, so the transitions from or to them are unreliable.", "The lowest plasmon is taken as the first energy at which ε₁ rises through zero with an ε₂ under 2, or under 5 if that zero is sharp. The strongest peak of energy loss can lie far higher. Over 8 eV ε₁ often grazes zero, so the plasmon can be many eV wide, and another zero could have counted. Its energy hasn't been tested against measurement."], "values": {"unscreened_plasma_energy_of_free_electrons_eV": 5.17, "least_unscreened_plasma_energy_over_polarisations_eV": 5.0, "polarisation_of_plasmon_and_onset": "none, as they are those of the mean ε", "lowest_plasmon_eV": 13.11, "interband_onset_eV": null, "reflectance_percent": {"450 nm": 63, "550 nm": 69, "633 nm": 76, "650 nm": 76}, "permittivity_at_633_nm": {"ε1": -21, "ε2": 22}, "interband_ε2": {"0.5 eV": 130, "0.75 eV": 85, "1 eV": 54, "1.25 eV": 41, "1.5 eV": 34, "2 eV": 20, "3 eV": 12, "5 eV": 6.7}, "plasmonic_quality_−ε1/ε2_at_633_nm": 0.94, "colour_CIELAB": {"L*": 87, "a*": 3, "b*": 5, "C*": 6}, "sunlight_absorbed_by_an_opaque_piece_percent": 27, "daylight_through_a_10_nm_film_percent": 21, "width_of_hyperbolic_range_eV": 0.0, "absorption_of_a_small_sphere_in_water_um2_per_um3": {"400 to 700 nm": 14, "700 to 1350 nm": 2.9}, "mean_interband_ε2_from_800_to_2500_nm": 65}, "structure": {"cell": {"a": 4.702, "c": 4.489}, "sites": [["La", "1a", 0, 0, 0], ["Ga", "2e", 0, 0.5, 0.5], ["Bi", "1c", 0.5, 0.5, 0]], "relaxed_in": "r²SCAN+rVV10", "starting_structure": "a calculated one from the Alexandria database"}, "ground_state": {"method": "r²SCAN+rVV10", "program": "dft", "energy_above_hull_meV_per_atom": 152, "magnetic_order": "none"}, "notes_on_the_results": {"notes": ["The free electrons' plasma energy is 5.17 eV (5.0 across c and 5.5 along c). With the transitions between bands, the lowest plasmon lies at 13.11 eV, where the mean ε₁ rises through zero and ε₂, with the free electrons' part, is 0.48.", "The mean ε₂ of the transitions between bands is already over 1 at 0.3 eV, the lowest energy that is looked at, so no onset is given. A clear window, in which it stays under 1 just above the plasmon, is looked for only where the plasmon lies under 5 eV.", "At 633 nm, depending on the polarisation, it reflects 75% across c and 79% along c, a contrast of 4 points.", "The absorption of a small sphere of it in water has no strong, clear peak between 0.5 and 5 eV, but rises to 79 μm² per μm³ by 5 eV. The sphere's plasmon needs ε₁ near −3.5 and a small ε₂."]}, "run_times": {"this_property": ["r²SCAN+rVV10 single point with independent-particle optics (4 atoms, 588 k-points, 294-point k-mesh for the optics, 69 bands, k·p interpolation between the k-points): 39 s on 4 vCPUs (AMD EPYC)."]}}